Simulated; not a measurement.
{"formula": "KCoUSe3", "space_group": "Cmcm", "property": "refractive index and optical absorption", "method": {"name": "r²SCAN+rVV10 by independent particles, moved to HSE06's gap, without excitons, local fields, phonons or spin–orbit coupling", "program": "dft", "known_error": "We have no test on magnets, and in our tests on 54 other crystals with direct gaps over 1.2 eV, it missed the refractive index measured below the gap by 3% on average."}, "notes": ["Spin–orbit coupling, which is left out, splits a partly filled f shell, and may change the gap and this spectrum markedly.", "HSE06 can open a false gap in a magnetic chalcogenide, pnictide or intermetallic compound of V, Cr, Fe, Co or Ni that is really a metal, or make a real gap far too wide: in one of our tests three times the measured one.", "The onsets share the error of HSE06's gap. We have no test on such magnets, and in our tests on four magnetic dioxides of actinides HSE06 missed the measured gap by 0.3 eV on average.", "The remaining notes are on the crystal's structure and ground state.", "A partly filled 5f shell has several states in r²SCAN, and a calculation can end in one that is up to 0.1 eV per atom above the lowest, with another gap and another ranking of the magnetic orders.", "The ground state's moments on uranium are the spins alone, without the orbital moments that spin–orbit coupling brings. The real moments on uranium, and their order, may be quite different, or they may vanish.", "r²SCAN puts the filled 5f levels of uranium too high and the empty ones too low, so the real gap may be much wider than r²SCAN's.", "r²SCAN+rVV10 can choose the wrong magnetic order, or give one to a crystal that really has none."], "caution": "Some of these results are doubtful; see the notes after them.", "values": {"refractive_index_at_long_wavelengths": 2.62, "electronic_permittivity": 6.91, "refractive_index_at_589_nm": 3.2, "refractive_index_at_589_nm_by_polarisation": {"along a": 2.99, "along b": 2.55, "along c": 4.06}, "birefringence_at_long_wavelengths": 0.55, "birefringence_at_589_nm": 1.522, "abbe_number": null, "onset_of_direct_absorption_at_1_per_μm_eV": 1.83, "onset_above_band_gap_eV": 0.11, "onset_of_direct_absorption_at_10_per_μm_eV": 1.95, "direct_absorption_at_589_nm_per_μm": 18, "efficiency_of_an_ideal_solar_cell_0.5_μm_thick_by_direct_absorption_percent": 25.0}, "structure": {"cell": {"a": 4.042, "b": 14.438, "c": 10.686}, "sites": [["K", "4c", 0, 0.2605, 0.25], ["Co", "4c", 0, 0.5411, 0.25], ["U", "4a", 0, 0, 0], ["Se", "4c", 0, 0.9373, 0.25], ["Se", "8f", 0, 0.3674, 0.563]], "relaxed_in": "r²SCAN+rVV10", "starting_structure": "a calculated one from the Alexandria database"}, "ground_state": {"method": "r²SCAN+rVV10", "program": "dft", "energy_above_hull_meV_per_atom": 0, "magnetic_order": "antiferromagnetic"}, "notes_on_the_results": {"notes": ["Every transition is moved up by 1.03 eV, which makes the least direct gap 1.72 eV, as in HSE06. That is also its band gap.", "The transition across r²SCAN+rVV10's least direct gap is forbidden or nearly so: its Kane energy 2|p|²/m is under 0.01 eV. The first transition at that point whose mean Kane energy is 1 eV or more lies 2.59 eV higher.", "Some polarisation reaches 1 per μm at 1.81 eV, and at 2.09 eV all of them do, a spread of 0.28 eV. By axis, it is first reached at 1.86 eV along a, 2.05 eV along b and 1.81 eV along c.", "Up to 9 eV, the mean ε₂, smoothed by 0.1 eV, has peaks of 4.6 at 2.1 eV, 4.2 at 3.6 eV and 6.1 at 5.3 eV.", "Light of 589 nm lies above the direct gap, so the index there is the real part of a complex one, which we haven't tested and which can change fast with the wavelength. The mean index doesn't rise from 656 nm to 486, where it is 3.33 and 2.93, so it has no Abbe number.", "The mean indices, the absorption, its onsets and the efficiency are from n and k averaged over the three principal polarisations, whose permittivities are the eigenvalues of the complex tensor. The electronic permittivity is the mean of those eigenvalues in the static limit, and so needn't be the mean index squared. At 589 nm the three polarisations have indices of 2.54, 3.00 and 4.06, and coefficients 4πk/λ of 1.2, 17 and 35 per μm. Where the polarisations differ much, a real film or powder can be far from their mean, depending on its grains' size and orientation.", "Sunlight (AM1.5G) offers 22.0 mA/cm² above the band gap of 1.72 eV, of which a film 500 nm thick on a mirror, with no reflection at its front, absorbs 19.2. With only the radiative loss of a perfect absorber with that gap, a film's efficiency would be 25.0%. That is as uncertain as the absorption near the edge.", "The shift exceeds the gap that it corrects, so the strength of the absorption near the edge is uncertain. Where that absorption is strong, the index is uncertain too, even at long wavelengths. In a magnet one shift for all transitions is crude, and those within an ion's own shell, which colour many such crystals, are missing. Its magnetic order, with its orbitals, has less symmetry than the given structure, and so adds to any difference between polarisations. Domains, or warmth, would average that part out. With uranium, spin–orbit coupling could lower the edge by anything from almost nothing to about 1.2 eV, and no value from this spectrum is corrected for that. If p, d or f levels of uranium form a band edge, spin–orbit coupling mixes them, which can brighten a weak or forbidden transition, though not one that parity forbids, and can shrink the spread between polarisations. r²SCAN+rVV10 misplaces the f levels of uranium, so the transitions from or to them are unreliable.", "The order of its spins splits polarisations that the given structure makes alike, so the spread of the onsets is unsure, and the birefringence may owe something to that order.", "The remaining notes are on the crystal's structure and ground state.", "In its magnetic order, a distortion shifts atoms by up to 0.02 Å, which is averaged out in the structure that is given.", "The ground state's band edges weren't searched for again with spin–orbit coupling, so its gap with that may be too wide."]}, "run_times": {"this_property": ["HSE06 single point with band energies (24 atoms, 12 k-points, bands at 7 k-points, spin-polarised): 66 min on 32 vCPUs (Intel Xeon).", "PBEsol+U single point, 2 runs (24 atoms, 4 k-points, spin-polarised): 35 s to 12 min each on 4 vCPUs (Intel Xeon).", "PBEsol+U search for the lowest filling of the orbitals (24 atoms, 4 k-points, spin-polarised, light settings): 14 min on 4 vCPUs (Intel Xeon).", "HSE06 single point with band energies, with its SCF unconverged, 2 runs (24 atoms, 12 k-points, bands at 7 k-points, spin-polarised): 5.5 to 9.7 min each on 32 vCPUs (Intel Xeon).", "r²SCAN+rVV10 single point with independent-particle optics, with its SCF unconverged, 2 runs (24 atoms, 72 k-points, 181 empty bands, spin-polarised): 10 to 13 min each on 16 vCPUs (Intel Xeon).", "r²SCAN+rVV10 single point with independent-particle optics (24 atoms, 72 k-points, 181 empty bands, k·p interpolation between the k-points, spin-polarised): 53 min on 32 vCPUs (AMD EPYC).", "r²SCAN+rVV10 single point with independent-particle optics (24 atoms, 72 k-points, 1 k-point for the optics, 104 empty bands, spin-polarised): 54 min on 16 vCPUs (Intel Xeon).", "Together these used 94 vCPU-hours."]}}